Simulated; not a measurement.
{"material": "amorphous Ti₇₆Zn₁₇Ta₇ oxide", "family": "optical oxide films and glasses", "design": {"base": "Ti", "second": "Zn", "second_percent": 17, "third": "Ta", "third_percent": 7, "fourth": null, "fourth_percent": 0}, "nominal_atomic_percent": {"O": 65.1, "Ta": 2.44, "Ti": 26.53, "Zn": 5.93}, "method": "One cell of this glass, which learned potentials quenched from the melt and DFT then relaxed. One cell's values scatter about the glass's. Springs kept the hot anions from pairing. So fast a quench leaves more disorder than a real glass has, and the composition may really crystallise or unmix. VASP then calculated the cells in r²SCAN+rVV10 at one k-point, without spin. A cell counts as relaxed if no force is over 0.15 eV/Å. A learned potential proposes how the ions follow a strain or a field, and directions in which it slides are pinned. That can leave one cell's modulus a fifth too high. The moduli are Voigt's averages, an upper bound. Neighbours are counted within 1.32 times the cation's usual distance to its three nearest anions, and their means are over the cations. The mean bond length averages each kind of bond's median. The formation energy is from the elements' crystals and molecules, whose runs had their own cutoff and k-meshes, with no correction. The electrons' responses are plain r²SCAN's. The spectrum is of independent electrons on a finer mesh, with the empty bands raised by HSE06's shift. Tauc's line is fitted where α is 30,000 to 200,000 per cm, and no gap is given where it ends well below the cells' lowest transitions. The index is at 633 nm, from ε∞ in a finite field, with that spectrum's dispersion.", "check_against_measurements": {"summary": "Against measurements on dense films and bulk glasses of oxides and oxynitrides, this method's mean error, and its root-mean-square error in a change, were: density 1% low and 5% (45 cases); Young's modulus 18% low and 21% (29 cases); index 1% high and 3% (34 cases); dielectric constant κ 3% low and 37% (76 cases); Tauc gap 13% low and 23% (31 cases, and 1 with no value). Over amorphous materials of all sorts, they were 1% high and 2% for 50 bond lengths, and 1% high and 13% for 53 coordination numbers. No formation energy or thermal conductivity was compared.", "properties": {"density": {"bar": "met", "least_change_taken_as_resolved": "12%"}, "Young's modulus": {"bar": "missed, with an error in a change of 21% (23% among films), against a bar of 11% and 64% for predicting no change", "least_change_taken_as_resolved": "26%"}, "refractive index": {"bar": "missed, with an error in a change of 4.1% among films, against a bar of 3.5% and 19% for predicting no change", "least_change_taken_as_resolved": "7%"}, "dielectric constant κ": {"bar": "missed, with an error in a change of 37% (45% among films), against a bar of 15% and 90% for predicting no change", "least_change_taken_as_resolved": "57%"}, "Tauc gap": {"bar": "missed, with an error in a change of 23%, against a bar of 9% and 39% for predicting no change", "least_change_taken_as_resolved": "26%"}, "mean bond length": {"bar": "missed, with an error in a change of 2.7% among films, against a bar of 2% and 22% for predicting no change", "least_change_taken_as_resolved": "4%"}, "mean coordination number": {"bar": "missed, with an error in a change of 13% (15% among films), against a bar of 10% and 69% for predicting no change", "least_change_taken_as_resolved": "17%"}}}, "atoms_in_the_cell": {"O": 63, "Ta": 2, "Ti": 26, "Zn": 6}, "density_g_per_cm3": 4.598, "youngs_modulus_gpa": 119.08, "mean_coordination": 5.735, "mean_bond_length_angstrom": 1.964, "formation_energy_ev_per_atom": -3.077, "static_dielectric_constant": 36.47, "refractive_index": 2.408, "tauc_gap_ev": 3.998, "bulk_modulus_gpa": 110.762, "shear_modulus_gpa": 45.078, "electronic_dielectric_constant": 5.456, "hse06_gap_between_levels_at_gamma_ev": 4.002, "failures": [], "structure_from_the_learned_potential": {"cubic_cell_side_angstrom": 10.268, "positions_angstrom": {"O": [[9.829, 7.789, 0.103], [3.72, 2.243, 5.139], [2.476, 1.142, 2.3], [1.461, 5.726, 0.773], [1.736, 3.011, 8.237], [8.214, 0.739, 6.025], [1.009, 7.351, 5.189], [7.748, 6.083, 3.427], [4.709, 8.74, 0.806], [0.572, 3.191, 1.909], [8.29, 4.113, 7.753], [2.228, 5.286, 3.427], [9.012, 3.107, 5.673], [2.32, 8.504, 10.259], [6.761, 5.266, 0.334], [2.822, 9.449, 5.294], [5.881, 5.05, 8.091], [8.71, 9.825, 9.107], [0.081, 7.002, 2.626], [0.747, 1.111, 10.073], [9.06, 5.273, 1.226], [7.856, 3.114, 3.121], [6.952, 1.661, 8.508], [5.252, 2.966, 0.109], [5.39, 9.857, 8.685], [8.286, 6.331, 8.863], [7.841, 7.991, 7.204], [6.245, 0.62, 0.873], [4.005, 5.299, 0.913], [3.581, 0.548, 0.098], [2.637, 2.941, 0.223], [6.6, 4.654, 5.156], [5.845, 6.759, 6.22], [4.378, 9.783, 2.998], [5.69, 6.908, 2.196], [10.01, 4.935, 3.951], [6.156, 2.365, 5.924], [10.221, 1.063, 3.687], [0.447, 7.804, 7.855], [7.15, 0.198, 3.173], [8.712, 5.982, 5.795], [3.438, 4.998, 8.711], [0.123, 4.502, 9.106], [5.377, 2.345, 2.922], [1.156, 4.881, 6.375], [9.548, 1.936, 7.931], [2.913, 7.054, 6.72], [7.68, 8.296, 1.498], [8.323, 2.837, 0.042], [4.654, 7.422, 8.555], [2.763, 7.758, 2.287], [5.436, 9.729, 5.913], [4.05, 7.031, 4.335], [0.365, 9.943, 6.234], [8.998, 0.842, 1.407], [2.587, 9.84, 8.064], [6.238, 8.288, 4.029], [4.904, 4.917, 3.437], [3.84, 4.74, 5.901], [0.954, 9.507, 1.881], [4.06, 1.851, 8.164], [1.021, 2.362, 6.015], [8.969, 8.628, 4.234]], "Ta": [[5.144, 3.305, 4.525], [1.68, 8.757, 6.725]], "Ti": [[7.305, 1.593, 2.101], [0.656, 1.352, 2.019], [5.148, 4.682, 9.897], [0.428, 4.962, 2.242], [8.601, 4.536, 9.792], [0.01, 3.616, 7.301], [2.399, 1.43, 9.143], [4.358, 8.888, 4.595], [10.029, 1.232, 5.472], [5.486, 1.247, 9.471], [3.925, 8.839, 9.383], [5.938, 6.352, 4.256], [2.005, 4.414, 9.695], [7.501, 5.989, 7.175], [3.613, 6.156, 2.493], [0.996, 7.65, 1.07], [6.025, 9.01, 2.105], [9.133, 8.075, 8.638], [4.408, 5.951, 7.306], [2.204, 5.869, 5.323], [9.184, 1.187, 9.632], [7.688, 2.254, 6.957], [2.921, 9.608, 1.67], [7.469, 6.454, 1.627], [8.335, 4.281, 4.384], [9.641, 6.999, 4.39]], "Zn": [[9.187, 9.356, 2.419], [6.079, 8.613, 7.411], [4.607, 1.041, 6.515], [3.936, 2.297, 1.609], [2.738, 3.165, 6.54], [7.41, 9.586, 5.029]]}}, "structure_relaxed_by_dft": {"cubic_cell_side_angstrom": 10.278, "positions_angstrom": {"O": [[9.829, 7.817, 0.128], [3.728, 2.242, 5.122], [2.475, 1.143, 2.292], [1.477, 5.74, 0.772], [1.751, 3.027, 8.241], [8.223, 0.758, 6.017], [1.001, 7.352, 5.194], [7.749, 6.078, 3.428], [4.728, 8.74, 0.782], [0.565, 3.201, 1.899], [8.289, 4.121, 7.774], [2.229, 5.304, 3.417], [9.029, 3.12, 5.695], [2.313, 8.531, 10.269], [6.771, 5.253, 0.354], [2.836, 9.446, 5.312], [5.894, 5.091, 8.127], [8.708, 9.84, 9.119], [0.094, 7.021, 2.63], [0.748, 1.129, 10.067], [9.079, 5.286, 1.231], [7.871, 3.094, 3.143], [6.979, 1.659, 8.529], [5.263, 2.964, 0.103], [5.371, 9.886, 8.67], [8.31, 6.33, 8.892], [7.833, 7.983, 7.245], [6.258, 0.61, 0.871], [4.022, 5.305, 0.913], [3.59, 0.555, 0.096], [2.644, 2.949, 0.22], [6.604, 4.647, 5.148], [5.846, 6.75, 6.222], [4.388, 9.782, 2.983], [5.673, 6.91, 2.208], [10.013, 4.954, 3.948], [6.153, 2.377, 5.955], [10.24, 1.089, 3.695], [0.438, 7.809, 7.874], [7.153, 0.189, 3.166], [8.702, 5.996, 5.793], [3.447, 5.011, 8.726], [0.126, 4.5, 9.128], [5.394, 2.343, 2.904], [1.135, 4.881, 6.362], [9.554, 1.95, 7.943], [2.906, 7.048, 6.714], [7.673, 8.282, 1.506], [8.339, 2.837, 0.073], [4.649, 7.45, 8.54], [2.769, 7.776, 2.28], [5.454, 9.741, 5.903], [4.048, 7.04, 4.341], [0.364, 9.938, 6.216], [9.023, 0.824, 1.407], [2.577, 9.846, 8.065], [6.248, 8.285, 4.043], [4.891, 4.922, 3.458], [3.829, 4.74, 5.922], [0.96, 9.52, 1.882], [4.065, 1.862, 8.177], [1.016, 2.355, 6.039], [8.981, 8.648, 4.218]], "Ta": [[5.158, 3.301, 4.52], [1.679, 8.751, 6.735]], "Ti": [[7.314, 1.588, 2.099], [0.646, 1.355, 2.024], [5.161, 4.683, 9.904], [0.462, 4.97, 2.259], [8.619, 4.538, 9.816], [0.017, 3.623, 7.306], [2.398, 1.45, 9.166], [4.362, 8.9, 4.59], [10.038, 1.22, 5.479], [5.505, 1.248, 9.481], [3.922, 8.86, 9.393], [5.941, 6.357, 4.276], [2.003, 4.425, 9.705], [7.517, 5.984, 7.204], [3.647, 6.182, 2.482], [1.01, 7.656, 1.069], [6.027, 9.024, 2.097], [9.141, 8.086, 8.674], [4.395, 5.962, 7.314], [2.197, 5.874, 5.31], [9.185, 1.196, 9.643], [7.694, 2.266, 6.972], [2.917, 9.633, 1.668], [7.478, 6.44, 1.632], [8.352, 4.275, 4.395], [9.634, 7.013, 4.391]], "Zn": [[9.208, 9.326, 2.375], [6.068, 8.614, 7.417], [4.621, 1.037, 6.532], [3.942, 2.296, 1.608], [2.741, 3.147, 6.533], [7.42, 9.597, 5.03]]}}, "run_times": ["melt and quench on the learned potential PET-MAD-S 1.6 (with VASP's single points, to correct its pressure), 6 runs (97 to 100 atoms): 7,548 to 9,998 s each on 4 vCPUs (AMD EPYC).", "r²SCAN+rVV10 relaxation in VASP, 6 runs (97 to 100 atoms): 497 to 12,044 s each on 16 vCPUs (AMD EPYC, Intel Xeon).", "r²SCAN response to a field in VASP, 4 runs (97 to 100 atoms): 826 to 1,899 s each on 16 vCPUs (AMD EPYC, Intel Xeon).", "r²SCAN+rVV10 force constants in VASP, 4 runs (97 to 100 atoms): 1,111 to 2,341 s each on 16 vCPUs (AMD EPYC, Intel Xeon).", "r²SCAN+rVV10 elastic constants in VASP, 6 runs (97 to 100 atoms): 3,684 to 6,955 s each on 16 vCPUs (AMD EPYC, Intel Xeon).", "HSE06 levels in VASP, 4 runs (97 to 100 atoms): 186 to 311 s each on 16 vCPUs (AMD EPYC, Intel Xeon).", "r²SCAN optical spectrum in VASP, 4 runs (97 to 100 atoms): 542 to 952 s each on 16 vCPUs (AMD EPYC, Intel Xeon)."]}